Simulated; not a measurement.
{"formula": "Cu3VSe2S2", "space_group": "Cmm2", "property": "Raman spectrum", "method": {"name": "harmonic modes at Γ, from force constants, Born charges and Raman tensors by perturbation theory in r²SCAN, with Placzek's formula for a powder's areas at 532 nm and 300 K, off resonance", "program": "The DFT code, with our own scripts for the modes, their symmetries and their areas", "known_error": "In our tests on 40 insulators, half of 110 measured Raman lines were met within 1.4%, and nine in ten within 7%; the line of largest area was the one that is measured strongest in 8 of 10 crystals (whose spectra we took from memory), and no efficiency was set against a measured one."}, "notes": ["Strongest means of largest area. Widths aren't calculated, and a narrow line may stand taller.", "Only a few kinds of bond are examined in naming a mode's motion, so it may also stretch others.", "Copper's filled 3d levels lie too high in r²SCAN, which often makes the gap far too narrow, so the electrons' response may be several times too large.", "Stability away from Γ wasn't calculated.", "The remaining notes are on the crystal's structure and ground state.", "r²SCAN puts Cu's and Ag's filled d levels too high, so such a compound's gap is typically 0.6 to 1.1 eV too narrow, and can close."], "caution": "Some of these results are doubtful; see the notes after them.", "structure": {"cell": {"a": 7.615, "b": 7.886, "c": 5.475}, "sites": [["Cu", "2a", 0, 0, 0], ["Cu", "4c", 0.25, 0.25, 0.4821], ["V", "2a", 0, 0, 0.4928], ["Se", "4d", 0.2524, 0, 0.7372], ["S", "4e", 0, 0.2274, 0.258]], "relaxed_in": "r²SCAN", "starting_structure": "a calculated one from the Materials Project"}, "values": {"lines_allowed_by_symmetry": 21, "strongest_line_cm-1": 287, "strongest_line_percent_of_area": 27, "strongest_line_efficiency_1e-9_per_cm_per_sr": 2200, "total_efficiency_1e-9_per_cm_per_sr": 8000, "lines": [{"frequency_cm-1": 82, "symmetry": "B1", "area_percent_of_strongest": "<1", "kinetic_energy_and_motion": "Cu 64%, Se 31%"}, {"frequency_cm-1": 84, "symmetry": "A2", "area_percent_of_strongest": 2, "kinetic_energy_and_motion": "Cu 68%, Se 25%"}, {"frequency_cm-1": 88, "symmetry": "B2", "area_percent_of_strongest": "<1", "kinetic_energy_and_motion": "Cu 78%"}, {"frequency_cm-1": 148, "symmetry": "B1", "area_percent_of_strongest": 2, "kinetic_energy_and_motion": "Cu 88%"}, {"frequency_cm-1": 154, "symmetry": "A1", "area_percent_of_strongest": 6, "kinetic_energy_and_motion": "Cu 86%"}, {"frequency_cm-1": 162, "symmetry": "B2", "area_percent_of_strongest": 5, "kinetic_energy_and_motion": "Cu 93%"}, {"frequency_cm-1": 166, "symmetry": "B1", "area_percent_of_strongest": 18, "kinetic_energy_and_motion": "Se 51%, Cu 34%"}, {"frequency_cm-1": 173, "symmetry": "A1", "area_percent_of_strongest": 45, "kinetic_energy_and_motion": "Se 50%, Cu 24%, V 19%"}, {"frequency_cm-1": 187, "symmetry": "A2", "area_percent_of_strongest": 17, "kinetic_energy_and_motion": "Se 74%, Cu 26%"}, {"frequency_cm-1": 193, "symmetry": "B2", "area_percent_of_strongest": 7, "kinetic_energy_and_motion": "Cu 57%, S 18%"}, {"frequency_cm-1": 195, "symmetry": "B1", "area_percent_of_strongest": "<1", "kinetic_energy_and_motion": "Se 54%, Cu 45%"}, {"frequency_cm-1": 199, "symmetry": "B2", "area_percent_of_strongest": 10, "kinetic_energy_and_motion": "Se 44%, S 24%, V 21%"}, {"frequency_cm-1": 201, "symmetry": "A1", "area_percent_of_strongest": 21, "kinetic_energy_and_motion": "Se 63%, Cu 35%"}, {"frequency_cm-1": 282, "symmetry": "B2", "area_percent_of_strongest": "<1", "kinetic_energy_and_motion": "S 82%, Cu 17%; stretches Cu–S"}, {"frequency_cm-1": 287, "symmetry": "A1", "area_percent_of_strongest": 100, "kinetic_energy_and_motion": "S 46%, Se 30%, V 15%"}, {"frequency_cm-1": 292, "symmetry": "B1", "area_percent_of_strongest": "<1", "kinetic_energy_and_motion": "S 68%, Cu 24%; stretches Cu–S"}, {"frequency_cm-1": 300, "symmetry": "A2", "area_percent_of_strongest": 26, "kinetic_energy_and_motion": "S 93%; stretches Cu–S"}, {"frequency_cm-1": 314, "symmetry": "A1", "area_percent_of_strongest": 69, "kinetic_energy_and_motion": "S 76%; stretches Cu–S"}, {"frequency_cm-1": 368, "symmetry": "B1", "area_percent_of_strongest": 3, "kinetic_energy_and_motion": "V 71%, Se 18%"}, {"frequency_cm-1": 427, "symmetry": "A1", "area_percent_of_strongest": 33, "kinetic_energy_and_motion": "S 55%, V 42%; stretches V–S"}, {"frequency_cm-1": 440, "symmetry": "B2", "area_percent_of_strongest": 2, "kinetic_energy_and_motion": "S 49%, V 49%; stretches V–S"}], "optical_modes_by_where_symmetry_allows_them": {"Raman": "3A2", "Raman and infrared": "6A1 + 6B1 + 6B2"}, "mean_electronic_permittivity": 7.31}, "ground_state": {"method": "r²SCAN", "program": "dft", "energy_above_hull_meV_per_atom": 0, "magnetic_order": "none"}, "notes_on_the_results": {"notes": ["The line at 314 cm⁻¹ is 69% as strong as the strongest, so the calculation's error could make them change places.", "In the vibration at 287 cm⁻¹, with the largest move of an atom taken as 0.1 Å, the first-order changes of length include +0.02 Å for V–S (2.21 Å long), −0.09 to +0.06 Å for Cu–S (2.27 to 2.28 Å long), +0.09 Å for V–Se (2.34 Å long) and +0.02 to +0.03 Å for Cu–Se (2.40 to 2.42 Å long).", "For the three strongest lines, the sites with at least 15% of the kinetic energy are: S (46%), Se (30%) and V (15%) in the A1 line at 287 cm⁻¹; S (76%) in the A1 line at 314 cm⁻¹; Se (50%), Cu2 (22%) and V (19%) in the A1 line at 173 cm⁻¹. An element's sites are numbered in the structure's order.", "With a least direct gap of only 1.41 eV in r²SCAN, the Raman strengths are rough, and in our test a gap of 1.2 eV gave ZnO the wrong strongest line. They grow fast as a gap narrows, so any error in the gap shows in them, and a laser of 2.33 eV that is near the real gap, or above it, gives other strengths, by resonance.", "Polar modes are given at their transverse frequencies, with only the Raman area that is scattered within about 15 cm⁻¹ of those. Their longitudinal and oblique waves scatter at other frequencies, up to 448 cm⁻¹, and are left out of the lines, the total and the shares."]}, "run_times": {"this_property": ["r²SCAN DFPT Γ-point phonons, permittivity and Born charges with their ground state (8 atoms, 128 k-points, further k-points of its own for the field's response): 32 s on 16 vCPUs (AMD EPYC).", "r²SCAN DFPT Raman tensors and χ⁽²⁾ with their ground state (8 atoms, 5×5×5 k-mesh, 7×7×7 k-mesh for the density and further k-points of its own for the field's response): 87 s on 16 vCPUs (AMD EPYC).", "Together these used 32 vCPU-minutes."]}}